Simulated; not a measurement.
{"title": "Dissociative adsorption, on Ru(0001), with a quarter layer of O in hcp hollows (2×2): H₂O dissociates at a bond to H", "sort": "dissociative adsorption", "process": "Steps of this sort occur in chemical vapour and atomic layer deposition. These molecules and this surface are one of many combinations that were calculated for comparison, and need not be a working process.", "equation": "H₂O → OH* + H*", "notation": "A star marks what is bound to the surface.", "surface": "Ru(0001), with a quarter layer of O in hcp hollows (2×2)", "molecules": ["H₂O, water"], "series": [{"series": "on several surfaces: H₂O dissociates at a bond to H", "what_changes": "the surface", "here": "Ru(0001), with a quarter layer of O in hcp hollows (2×2)"}, {"series": "on Ru(0001), with a quarter layer of O in hcp hollows (2×2): HY dissociates at a bond to H", "what_changes": "the molecule HY", "here": "H₂O"}], "method": {"slab": "The slab was cut from the bulk crystal, with 4 atomic layers. The lowest 2 are held at the bulk's places. The cell has r²SCAN+rVV10's own lattice constants. For this record DFT relaxed all but the 32 held atoms of the slab's 68 (Ru₆₄O₄), in a periodic cell of 10.79 by 10.79 Å at 120° (1.01 nm²) that is 22.5 Å high.", "dft": "Plane-wave PAW DFT in our DFT code, with a cutoff of 540 eV (around which the plane waves fade out), a 3×3 mesh of k-points shifted from Γ by 0.5 and 0.5 of a step, Gaussian smearing of 0.2 eV and a dipole correction. Each gas is one molecule in a box, at the same cutoff. Structures were converged on r²SCAN+rVV10's own forces, to 0.03 eV/Å unless a doubt says otherwise, by our optimiser, in which a learned potential only chooses the next point. Each energy is then a single point with a search for lower electronic states, magnetic ones included. The values in rev-vdW-DF2 and RPBE are such single points on r²SCAN+rVV10's structures, and not those methods' own minima or saddles. RPBE has no dispersion term, so can put a state that dispersion binds, as it does a large adsorbed molecule, far too high.", "search": "Paths were searched with the potential PET-MAD (PET-MAD-S 1.6, learned from r²SCAN without spin), with D3(BJ) added. From 8 choices of reacting atoms it relaxed 195 poses with the bonds half made, tried to climb from 24 of them to saddles, and drove the bonds from 20 other starts, and found 38 paths, repeats included. The choices were of these sorts: with the molecule's H brought to an O atom bonded to three Ru, and its O to a Ru atom bonded to nine Ru; with the molecule's H brought to an O atom bonded to three Ru, and its O to a Ru atom bonded to one O and nine Ru; over one Ru atom; with the molecule's H brought to a Ru atom bonded to one O and nine Ru, and its O to a Ru atom bonded to nine Ru; with the molecule's H brought to a Ru atom bonded to nine Ru, and its O to a Ru atom bonded to one O and nine Ru; with the molecule's H brought to a Ru atom bonded to one O and nine Ru, and its O to a Ru atom bonded to one O and nine Ru. A second learned potential made 150 further searches for saddles and relaxed 200 poses of the adsorbed gas. 8 of the lowest paths were then tried in DFT. The record gives one that runs downhill from the gas if there is one, and otherwise the lowest, preferring those without side reactions. Each saddle has a negative curvature in DFT, and was followed down on both sides. A lower path, or another reaction altogether, may exist. Any barrier between the gas and the path's start wasn't searched for in DFT.", "zero_point_terms": "They are harmonic, from the vibrations of 8 atoms at and around the reacting bonds, with all the others held. Each is for r²SCAN+rVV10's own states, and needn't suit a method whose value is between others.", "warnings": "The optimiser's points go through the program's interface for dynamics, which can warn of a trajectory's energy whenever the search jumps to an unrelated structure. A real change of electronic state at a given structure shows against its single point, and is then listed as a doubt."}, "known_errors": ["This sort of step missed our check against measurements. Against 10 barriers from the gas to the dissociation of H₂, CH₄ and NH₃ on elemental metals, derived from experiments, r²SCAN+rVV10 was off by 0.34 eV on average (55% of their mean size), and too low in 9. Of 24 differences over 0.3 eV between those cases, r²SCAN+rVV10 had the right sign in 24, and was off by 0.26 eV (35%) on average. Most of the references are for a rigid face, where ours relaxes. That of H₂ on Ru is on the way in from the gas, where ours is a later saddle. No precursor was checked.", "In 97 random steps of this kind, searched with one potential, a second search with twice the tries found a path more than 0.1 eV lower, or one with no barrier, in 16, where barriers averaged 0.9 eV. Three slower ones hadn't ended, and neither search can find a mechanism that wasn't among its routes.", "On our structures, mostly of non-metals, VASP's single points repeated 133 of r²SCAN+rVV10's barriers to 0.008 eV on average (1% of their mean size), and 159 reaction energies to 0.012 eV (1%). A finer k-mesh moved such values by under 0.01 eV on average (under 1%), and by 0.17 eV at most.", "Energies are electronic ones, extrapolated to no smearing, with no zero-point, thermal or entropy terms and no spin–orbit coupling. They hold for this slab and coverage, and the slab's size wasn't varied for this case."], "reacting_bonds": {"site_and_mechanism": "with the molecule's H brought to an O atom bonded to three Ru, and its O to a Ru atom bonded to nine Ru", "bonds_to_break": ["H70–O69"], "pairs_that_the_search_drew_together": ["H70–O66", "O69–Ru64"]}, "outcome": "One saddle was found on the path.", "values": [{"quantity": "barrier", "definition": "The energy of the saddle less that of the path's start.", "eV": {"r²SCAN+rVV10": 0.78, "rev-vdW-DF2": 0.72, "RPBE": 0.78}, "agreement": "The slab's 2 methods with dispersion span 0.06 eV, or 8% of r²SCAN+rVV10's value.", "zero_point_term_to_add_eV": {"r²SCAN+rVV10": -0.11}}, {"quantity": "saddle's energy from the gas", "definition": "The energy of the saddle less that of the reactants apart. It's negative where the saddle lies below the gas's level.", "eV": {"r²SCAN+rVV10": -0.23, "rev-vdW-DF2": -0.12, "RPBE": 0.45}, "agreement": "The slab's 2 methods with dispersion agree on the sign, and span 0.11 eV, or 48% of r²SCAN+rVV10's value. RPBE, without dispersion, has the opposite sign to r²SCAN+rVV10.", "zero_point_term_to_add_eV": {"r²SCAN+rVV10": -0.01}}, {"quantity": "reverse barrier", "definition": "The energy of the saddle less that of the path's end.", "eV": {"r²SCAN+rVV10": 0.01, "rev-vdW-DF2": 0.01, "RPBE": 0.02}, "agreement": "The slab's 2 methods with dispersion span 0.00 eV.", "zero_point_term_to_add_eV": {"r²SCAN+rVV10": -0.04}}, {"quantity": "adsorption energy", "definition": "The energy of the path's start less that of the reactants apart. It's negative where the gas binds, before it reacts. Only places near the reacting sites were searched.", "eV": {"r²SCAN+rVV10": -1.01, "rev-vdW-DF2": -0.84, "RPBE": -0.34}, "agreement": "The slab's 2 methods with dispersion agree on the sign, and span 0.17 eV, or 17% of r²SCAN+rVV10's value. RPBE, without dispersion, has the same sign as r²SCAN+rVV10.", "zero_point_term_to_add_eV": {"r²SCAN+rVV10": 0.1}}, {"quantity": "reaction energy", "definition": "The energy of the path's end less that of the reactants apart. It's negative where the step releases energy. The product is the minimum in which this path ends, and may not be the lowest.", "eV": {"r²SCAN+rVV10": -0.24, "rev-vdW-DF2": -0.12, "RPBE": 0.43}, "agreement": "The slab's 2 methods with dispersion agree on the sign, and span 0.12 eV, or 50% of r²SCAN+rVV10's value. RPBE, without dispersion, has the opposite sign to r²SCAN+rVV10.", "zero_point_term_to_add_eV": {"r²SCAN+rVV10": 0.03}}, {"quantity": "reaction energy to the lowest product found", "definition": "The same equation's energy, to the lowest product of a separate search over sites and conformers, which a learned potential proposed and DFT relaxed. No path to that product was calculated. This case's series take this value. Its route or site, before it relaxed: with the molecule's H brought to a Ru atom bonded to nine Ru, and its O to a Ru atom bonded to one O and nine Ru. In it O69 is bonded to H71, Ru56 and Ru52; H70 is bonded to Ru52, Ru64 and Ru49.", "eV": {"r²SCAN+rVV10": -0.74, "rev-vdW-DF2": -0.54, "RPBE": 0.16}, "agreement": "The slab's 2 methods with dispersion agree on the sign, and span 0.20 eV, or 27% of r²SCAN+rVV10's value. RPBE, without dispersion, has the opposite sign to r²SCAN+rVV10."}], "rate_constants": {"about": "log₁₀ of rates in s⁻¹ over one saddle at one site, by harmonic transition-state theory. Each takes its method's energies, and r²SCAN+rVV10's quantum vibrations of the atoms that the zero-point terms cover, with those under 50 cm⁻¹ raised to that. The spread is that of the methods with dispersion. It isn't the whole error, since tunnelling, other paths, anharmonic motion and the other atoms' entropy are left out. None is given where a barrier is too low for the theory, or from a molecule that the method binds by under 3kT. They haven't been checked against measurements, and aren't rates of growth or etching.", "tables": [{"of": "From the gas over the saddle. It's for a free site and an ideal gas at 1 Torr, and holds while adsorbed molecules mostly desorb again. None is given where they would mostly fill the site.", "rates": [{"celsius": 100, "log10_per_second": {"r²SCAN+rVV10": null, "rev-vdW-DF2": 4.3, "RPBE": -3.3}}, {"celsius": 200, "log10_per_second": {"r²SCAN+rVV10": null, "rev-vdW-DF2": 3.9, "RPBE": -2.1}}, {"celsius": 300, "log10_per_second": {"r²SCAN+rVV10": 4.7, "rev-vdW-DF2": 3.7, "RPBE": -1.3}, "spread_in_decades": 1.0}, {"celsius": 400, "log10_per_second": {"r²SCAN+rVV10": 4.4, "rev-vdW-DF2": 3.6, "RPBE": -0.7}, "spread_in_decades": 0.8}]}, {"of": "From the path's start over the saddle. The molecule can desorb instead, so this doesn't rank gases by how readily they react.", "rates": [{"celsius": 100, "log10_per_second": {"r²SCAN+rVV10": 3.6, "rev-vdW-DF2": 4.4, "RPBE": 3.5}, "spread_in_decades": 0.8}, {"celsius": 200, "log10_per_second": {"r²SCAN+rVV10": 5.5, "rev-vdW-DF2": 6.1, "RPBE": 5.5}, "spread_in_decades": 0.6}, {"celsius": 300, "log10_per_second": {"r²SCAN+rVV10": 6.8, "rev-vdW-DF2": 7.3, "RPBE": 6.7}, "spread_in_decades": 0.5}, {"celsius": 400, "log10_per_second": {"r²SCAN+rVV10": 7.7, "rev-vdW-DF2": 8.1, "RPBE": 7.6}, "spread_in_decades": 0.4}]}]}, "states": {"about": "All of these are r²SCAN+rVV10's, unless a key names another method. An atom's number is its place in the cell, and a bonded neighbour is any atom within about 1.3 times the sum of the covalent radii, which at a saddle can be a mere contact. Energies count from the surface before the step, with any arriving gas far away. An imaginary wavenumber is from DFT's curvature along a direction that the optimiser's model gave, so its size is a lower limit. Stiff vibrations are the harmonic ones above 1300 cm⁻¹, of the atoms around the reacting bonds alone. Where a molecule has no bound empty level, its LUMO is a state of its box. A d band's centre is taken from 10 eV below the Fermi level to 5 eV above. The dipole is the whole cell's, and is positive where its positive end is on top.", "in_order": [{"state": "the surface before the step", "is": "a minimum", "bonded_neighbours_Å": {"Ru64": "9 Ru at 2.55 to 2.70", "O66": "Ru51 2.00, Ru63 2.00, Ru52 2.00"}, "bader_charges_e": {"Ru64": -0.01, "O66": -0.93}, "work_function_eV": 5.29, "d_band_centres_from_the_fermi_level_eV": {"Ru64": -1.7}, "dipole_e_Å": -0.09}, {"state": "the arriving gas", "is": "a molecule of H₂O", "lengths_Å": {"H70–O69": 0.96}, "stiff_vibrations_per_cm": [1642, 3811, 3913], "bonded_neighbours_Å": {"O69": "H70 0.96, H71 0.96", "H70": "O69 0.96"}, "bader_charges_e": {"O69": -1.13, "H70": 0.57}, "homo_lumo_gap_eV": {"r²SCAN+rVV10": 7.22}}, {"state": "the path's start", "is": "a minimum", "energy_eV": -1.01, "lengths_Å": {"H70–O69": 0.97, "H70–O66": 2.5, "O69–Ru64": 2.24}, "stiff_vibrations_per_cm": [1605, 3661, 3753], "bonded_neighbours_Å": {"Ru64": "O69 2.24, 9 Ru at 2.57 to 2.72", "O66": "Ru63 2.00, Ru52 2.01, Ru51 2.03", "O69": "H70 0.97, H71 0.97, Ru64 2.24", "H70": "O69 0.97"}, "bader_charges_e": {"Ru64": 0.14, "O66": -0.96, "O69": -1.16, "H70": 0.61, "sum over the atoms from the gas": 0.08}, "work_function_eV": 4.73, "dipole_e_Å": 0.22}, {"state": "the saddle", "is": "a saddle", "energy_eV": -0.23, "lengths_Å": {"H70–O69": 1.49, "H70–O66": 1.06, "O69–Ru64": 2.05}, "imaginary_wavenumber_per_cm": 188, "stiff_vibrations_per_cm": [2042, 3767], "bonded_neighbours_Å": {"Ru64": "O69 2.05, 9 Ru at 2.57 to 2.74", "O66": "H70 1.06, Ru52 2.08, Ru63 2.09, Ru51 2.37", "O69": "H71 0.97, Ru64 2.05", "H70": "O66 1.06"}, "bader_charges_e": {"Ru64": 0.26, "O66": -1.11, "O69": -1.12, "H70": 0.64, "sum over the atoms from the gas": 0.09}, "work_function_eV": 5.1, "dipole_e_Å": 0.02}, {"state": "the path's end", "is": "a minimum", "energy_eV": -0.24, "lengths_Å": {"H70–O69": 1.66, "H70–O66": 1.01, "O69–Ru64": 2.01}, "stiff_vibrations_per_cm": [2824, 3766], "bonded_neighbours_Å": {"Ru64": "O69 2.01, 9 Ru at 2.57 to 2.74", "O66": "H70 1.01, Ru52 2.09, Ru63 2.10", "O69": "H71 0.97, Ru64 2.01", "H70": "O66 1.01"}, "bader_charges_e": {"Ru64": 0.28, "O66": -1.12, "O69": -1.11, "H70": 0.64, "sum over the atoms from the gas": 0.11}, "work_function_eV": 5.11, "dipole_e_Å": 0.02, "other_bonds_since_the_reactants": "Ru51–O66 parted"}]}, "structures": {"about": "Positions in Å of the reacting groups and the atoms that hold them, with the vacuum along +z. The slab is periodic in its plane, so two bonded atoms may be printed a cell apart. The minima and saddles are r²SCAN+rVV10's.", "the path's start": "Ru51 -1.28 5.41 12.38; Ru52 -2.69 7.88 12.36; Ru63 -4.12 5.39 12.36; Ru64 -5.40 7.78 12.30; O66 -2.73 6.24 13.52; O69 -5.42 7.69 14.54; H70 -4.64 7.19 14.82; H71 -6.19 7.16 14.80", "the saddle": "Ru51 -1.31 5.43 12.36; Ru52 -2.69 7.87 12.33; Ru63 -4.11 5.40 12.33; Ru64 -5.37 7.76 12.32; O66 -2.96 6.38 13.77; O69 -5.02 7.64 14.33; H70 -3.77 6.84 14.29; H71 -5.76 7.26 14.82", "the path's end": "Ru51 -1.31 5.43 12.34; Ru52 -2.70 7.85 12.34; Ru63 -4.10 5.41 12.34; Ru64 -5.39 7.77 12.31; O66 -2.99 6.40 13.82; O69 -5.15 7.70 14.31; H70 -3.74 6.83 14.36; H71 -5.94 7.42 14.78"}, "run_times": ["search for the step's paths with the learned potential PET-MAD and D3(BJ) (71 atoms): 1,415 s on 16 vCPUs (AMD EPYC).", "first guesses at the step's saddles with the learned potential PET-MAD and D3(BJ) (71 atoms): 210 s on 16 vCPUs (AMD EPYC).", "searches for saddles and their ends with a learned potential, and not DFT, 3 runs (71 atoms): 6 to 144 s each on one shared H100.", "turning groups about their bonds, with no energies: 3 s on 4 vCPUs (AMD EPYC).", "relaxations with a learned potential, and not DFT, 2 runs (71 atoms): 15 to 43 s each on one shared H100.", "checks of the proposed structures with the learned potential PET-MAD and D3(BJ), 2 runs (71 atoms): 14 to 65 s each on 8 vCPUs (AMD EPYC).", "r²SCAN+rVV10 relaxation in our DFT code, with the learned potential PET-MAD choosing the steps, 7 runs (68 to 71 atoms): 113 to 323 s each on 16 vCPUs (AMD EPYC, AMD EPYC 9755, Intel Xeon, Intel Xeon 6975P-C).", "r²SCAN+rVV10 single point in our DFT code, with a search for lower electronic states, 10 runs (68 to 71 atoms): 671 to 2,429 s each on 16 vCPUs (AMD EPYC, AMD EPYC 9755, Intel Xeon).", "r²SCAN+rVV10 relaxation of a molecule in our DFT code, with the learned potential PET-MAD choosing the steps (3 atoms): 12 s on 8 vCPUs (AMD EPYC).", "r²SCAN+rVV10 single point of a molecule in our DFT code, with a search for lower electronic states (3 atoms): 15 s on 8 vCPUs (AMD EPYC).", "r²SCAN+rVV10 search for saddles and their ends in our DFT code, with the learned potential PET-MAD choosing the steps (71 atoms): 5,629 s on 16 vCPUs (AMD EPYC 9755).", "search for the lowest product with the learned potential PET-MAD and D3(BJ) (71 atoms): 304 s on 16 vCPUs (AMD EPYC).", "rev-vdW-DF2 single point in our DFT code, with a search for lower electronic states, 2 runs (68 to 71 atoms): 285 to 317 s each on 16 vCPUs (AMD EPYC, Intel Xeon).", "RPBE single point in our DFT code, with a search for lower electronic states, 2 runs (68 to 71 atoms): 258 to 665 s each on 16 vCPUs (AMD EPYC, AMD EPYC 9755).", "rev-vdW-DF2 single point of a molecule in our DFT code, with a search for lower electronic states (3 atoms): 11 s on 8 vCPUs (AMD EPYC).", "RPBE single point of a molecule in our DFT code, with a search for lower electronic states (3 atoms): 6 s on 8 vCPUs (AMD EPYC).", "rev-vdW-DF2 single points on 3 structures in our DFT code, with a search for lower electronic states (71 atoms): 1,415 s on 16 vCPUs (Intel Xeon).", "RPBE single points on 3 structures in our DFT code, with a search for lower electronic states (71 atoms): 2,469 s on 16 vCPUs (Intel Xeon).", "r²SCAN+rVV10 force constants by finite differences in our DFT code, 4 runs (68 to 71 atoms): 1,016 to 1,933 s each on 16 vCPUs (AMD EPYC, Intel Xeon).", "r²SCAN+rVV10 force constants by finite differences in our DFT code (3 atoms): 35 s on 8 vCPUs (AMD EPYC)."]}